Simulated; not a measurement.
{"material": "amorphous Ga₂O₃", "nominal_atomic_percent": {"Ga": 40.0, "O": 60.0}, "how_its_cells_were_made": "The learned potential PET-MAD-S 1.6 cooled 6 melts of about 100 atoms (starting temperature 2700 to 3000 K) at 60 to 67 K/ps, with its pressure corrected to DFT's, to 45% of their starting temperature, and then to 300 K in a few ps. VASP, in r²SCAN+rVV10 without spin, then relaxed each glass's atoms and volume at 0 K. Springs kept the hot anions from pairing. So fast a quench leaves more disorder than a real glass has, and the composition may really crystallise or unmix.", "cell": "Number 3 of 6. One cell's values scatter about the glass's.", "atoms_in_the_cell": {"Ga": 40, "O": 60}, "structure": {"method": "A learned potential's quench, last relaxed in r²SCAN+rVV10 by our DFT code.", "cubic_cell_side_angstrom": 10.476, "positions_angstrom": {"Ga": [[3.37, 0.64, 0.66], [2.71, 0.03, 8.09], [4.39, 6.38, 4.29], [9.74, 0.67, 4.66], [8.44, 2.67, 10.01], [1.87, 10.25, 3.46], [7.91, 7.52, 6.61], [3.09, 3.44, 9.58], [5.15, 5.51, 1.45], [6.77, 4.87, 5.69], [6.0, 8.77, 0.89], [2.24, 8.35, 5.34], [5.62, 2.57, 0.84], [1.05, 6.01, 9.33], [0.27, 3.99, 1.07], [3.49, 6.63, 7.52], [3.33, 3.26, 3.12], [10.0, 7.5, 4.3], [5.03, 9.52, 3.43], [7.3, 7.21, 3.27], [0.57, 1.51, 9.14], [5.85, 4.64, 9.08], [6.65, 1.61, 5.27], [5.53, 1.64, 8.36], [8.67, 1.15, 7.15], [0.72, 5.45, 6.31], [4.11, 3.92, 6.29], [7.62, 3.8, 2.88], [10.31, 7.54, 1.3], [0.22, 4.09, 3.84], [9.11, 8.93, 9.59], [5.17, 9.44, 6.44], [6.19, 7.54, 8.94], [2.23, 6.55, 2.26], [0.13, 9.04, 7.19], [7.6, 0.75, 2.34], [1.7, 2.2, 5.85], [8.88, 5.64, 9.04], [3.09, 8.13, 0.01], [10.47, 0.42, 1.37]], "O": [[9.12, 8.07, 7.88], [2.57, 5.18, 6.81], [3.26, 2.86, 5.01], [3.62, 6.53, 1.07], [4.94, 1.31, 10.1], [10.0, 6.98, 10.01], [4.41, 0.3, 7.49], [7.83, 5.69, 6.9], [6.87, 2.11, 3.41], [2.69, 9.86, 9.81], [8.55, 1.91, 5.42], [4.99, 6.07, 8.36], [4.36, 9.66, 1.64], [0.55, 3.6, 5.62], [7.16, 5.98, 9.5], [5.97, 3.21, 5.91], [5.78, 10.42, 4.96], [6.79, 9.6, 2.44], [1.05, 1.11, 4.52], [1.73, 1.65, 7.59], [2.36, 7.19, 8.93], [6.5, 4.12, 1.47], [10.41, 5.36, 7.99], [4.27, 3.23, 8.04], [4.98, 5.5, 5.77], [1.61, 4.45, 10.1], [4.15, 2.08, 1.97], [9.22, 4.31, 10.36], [8.26, 7.89, 4.89], [9.48, 10.2, 6.22], [9.08, 7.35, 2.64], [2.28, 1.88, 10.04], [1.82, 9.63, 6.75], [10.41, 5.73, 4.6], [3.33, 9.63, 4.29], [9.4, 2.18, 8.44], [10.23, 1.97, 0.38], [1.65, 8.1, 1.35], [0.72, 7.44, 6.2], [4.3, 4.89, 3.06], [10.36, 10.17, 8.79], [0.71, 8.92, 4.08], [3.85, 8.0, 6.34], [6.39, 8.33, 7.25], [7.27, 5.29, 3.95], [9.72, 9.34, 0.81], [1.57, 3.54, 2.66], [7.41, 1.67, 0.76], [2.63, 6.85, 4.05], [1.76, 0.47, 1.82], [6.86, 0.93, 7.24], [9.34, 0.54, 2.88], [9.42, 3.6, 2.61], [7.32, 8.79, 9.95], [4.59, 4.17, 10.47], [6.32, 7.0, 1.64], [4.87, 8.3, 9.93], [6.79, 3.07, 9.05], [5.56, 7.76, 4.02], [0.62, 5.76, 1.77]]}}, "density": {"method": "The volume that VASP's r²SCAN+rVV10 gave after the learned potential's quench.", "known_error": "It was 4% from the measured density (root mean square) in 45 oxide glasses and dense films.", "g_per_cm3": 5.41}, "thermal_conductivity": {"method": "Calculated by the harmonic theory of Allen and Feldman, in r²SCAN+rVV10 without spin, by our plane-wave PAW DFT code. That relaxed the cell's atoms again at its volume, to 0.003 eV/Å, and found its force constants by perturbation theory, at 500 eV and Γ. They were interpolated to 4×4×4 wavevectors, with the long-ranged forces of the Born charges. A mode's diffusivity sums its couplings to the others by the heat flux, and we gave that sum's delta function a Gaussian's standard deviation of 1.1 meV, which is four spacings of the lower half of the modes. The modes have Bose–Einstein statistics, and the structure is frozen at every temperature. Anharmonicity, the long free paths of sound waves, any electrons' heat and a film's interfaces are left out.", "known_error": "It usually reads low, and it failed its check on films. For about 55 bulk oxide glasses at room temperature, it gave a median 0.8 of the measured value, and 0.65 to 1.1 for eight in ten. About a quarter of those were measured as diffusivities, which we multiplied by our own heat capacities. For 19 oxide and nitride films the median was 0.8 too, but that range was 0.5 to 1.6, and it predicted the changes between one laboratory's films no better than assuming none. In–Zn and In–Ga–Zn oxides read 0.45 to 0.75, and no oxide of Hf or Zr could be checked. Other temperatures are nearly unchecked, and the cold values can be much lower still, as Si₃N₄'s was at 100 K.", "at_300_k_w_per_m_k": 0.97, "along_x_y_and_z_at_300_k_w_per_m_k": [1.03, 0.829, 1.05], "by_temperature_w_per_m_k": {"100 K": 0.516, "150 K": 0.702, "200 K": 0.825, "250 K": 0.91, "300 K": 0.97, "400 K": 1.04, "500 K": 1.09, "600 K": 1.11}}, "dielectric_response": {"method": "Perturbation theory in r²SCAN+rVV10 by our DFT code, on a shifted 2×2×2 mesh, with the ions' part from the harmonic modes at Γ. One soft mode can dominate that part in a cell.", "known_error": "These weren't themselves checked against measurements. In 356 oxide cells both constants were a median 2% above those of a method in VASP, whose static constant erred by about 25% against measured oxides. That one was 1.6 to 1.8 times too high for five of nine films with much La or Zr, and only 0.4 to 0.6 of the four highest measured constants, those of Nb₂O₅, SrTa₂O₆, LaLuO₃ and a bismuth borate.", "electronic_dielectric_constant": 3.69, "static_dielectric_constant": 11.7, "mean_born_charges_e": {"Ga": 3.0, "O": -2.0}}, "run_times": ["r²SCAN+rVV10 relaxation, perturbation theory with a field and Allen–Feldman sums in our DFT code (100 atoms): 594 s on 16 vCPUs (AMD EPYC)."]}